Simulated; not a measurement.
{"formula": "C14H18N2O4", "space_group": "P-1", "property": "relaxed structure and formation energy", "method": {"name": "r²SCAN+rVV10", "program": "dft", "known_error": "On molecular and organic crystals with hydrogen in our tests, none with a Hubbard U, it put 14 formation energies 0.1 eV per atom below their measured enthalpies, and made volumes 5% too small, on average. Its competing phases and elements may have used any of our builds. Put on one zero, their energies agreed within 0.13 meV per atom in nine of ten, but about one magnetic run in fifty ended in another state."}, "notes": ["DFT took every step of the relaxation. No distortion of lower symmetry was looked for, except any that an order of spins or orbitals brings, so the crystal may be unstable against one.", "The hull is built from a list of measured and predicted phases of these elements, in the same method. Most of those were relaxed by a learned potential and then loosely by DFT, which in a few left the potential's cell as it was.", "The formation energy leaves out zero-point energy, which matters with so much hydrogen, and in our tests those of compounds rich in N–H bonds lay 0.06 to 0.19 eV per atom below their measured enthalpies.", "The cohesive energy is relative to free atoms, and not to free molecules.", "An organic compound can lie far above the hull and still keep, since its bonds change only over high barriers.", "The groups are judged by their atoms' distances, and leave out bonds to metals.", "A label such as C1 counts that element's sites, in the structure's order.", "The formation energy is relative to graphite, H₂ molecules, O₂ molecules and N₂ molecules.", "Our list of phases has no other structure of this formula, so none was compared.", "In a crystal of molecules, the gap in r²SCAN+rVV10 was typically 35 to 45% narrower than by G₀W₀ in our tests."], "values": {"formation_energy_eV_per_atom": -0.289, "energy_above_hull_meV_per_atom": 162, "cohesive_energy_eV_per_atom": 4.79, "band_gap_eV": 3.51, "gap_is_direct": false, "least_direct_gap_eV": 3.55, "density_g_per_cm3": 1.49, "volume_Å3_per_atom": 8.17, "magnetic_order": "none", "covalent_groups_of_non_metals_per_formula_unit": {"C8H4O4": 1, "C6H14N2": 1}, "dimensions_of_bonding": 0, "is_polar": false, "nearest_neighbours_Å": {"C–H": 1.08, "H–N": 1.12, "C–O": 1.25, "C–C": 1.38}, "neighbours": {"C1 and C14": "3 C at 1.40 to 1.51 Å", "C2, C3, C7, C9, C10 and C13": "2 H at 1.09 Å (109 to 110° apart), 1 N at 1.49 Å and 1 C at 1.53 to 1.54 Å (N–C–C 108 to 109°)", "C4, C6, C8 and C11": "1 H at 1.08 Å and 2 C at 1.38 to 1.40 Å (C–C–C 120 to 121°)", "C5 and C12": "2 O at 1.25 to 1.28 Å (125° apart) and 1 C at 1.51 Å", "H1, H2, H3, H5, H6, H7, H8, H9, H10, H11, H12, H13, H14, H15, H17 and H18": "1 C at 1.08 to 1.09 Å", "H4 and H16": "1 N at 1.12 Å, facing 1 O at 1.42 to 1.46 Å (N–H···O 177°)", "O1, O2, O3 and O4": "1 C at 1.25 to 1.28 Å", "N1 and N2": "1 H at 1.12 Å and 3 C at 1.49 Å"}, "lowest_mixture_of_other_formulas": [{"formula": "NH3·H2O", "space_group": "Pbca", "share_of_atoms": 0.368, "formation_energy_eV_per_atom": -0.675}, {"formula": "C", "share_of_atoms": 0.342}, {"formula": "H2O", "space_group": "R-3", "share_of_atoms": 0.158, "formation_energy_eV_per_atom": -1.067, "structure_is_from": "the Materials Project"}, {"formula": "CH4", "space_group": "I-43m", "share_of_atoms": 0.132, "formation_energy_eV_per_atom": -0.258, "structure_is_from": "the Materials Project"}], "energy_above_that_mixture_meV_per_atom": 162}, "structure": {"cell": {"a": 7.533, "b": 9.304, "c": 10.432, "alpha": 65.76, "beta": 79.8, "gamma": 68.68}, "sites": [["C", "2i", 0.0534, 0.2097, 0.2472], ["C", "2i", 0.1058, 0.5421, 0.2381], ["C", "2i", 0.1285, 0.7256, 0.3426], ["C", "2i", 0.1313, 0.1134, 0.38], ["C", "2i", 0.1491, 0.673, 0.7706], ["C", "2i", 0.1674, 0.1978, 0.1286], ["C", "2i", 0.2073, 0.7828, 0.0939], ["C", "2i", 0.3176, 0.0049, 0.3946], ["C", "2i", 0.3185, 0.4399, 0.2554], ["C", "2i", 0.3262, 0.6002, 0.3882], ["C", "2i", 0.3541, 0.0922, 0.1429], ["C", "2i", 0.3669, 0.1232, 0.7122], ["C", "2i", 0.4155, 0.6871, 0.1381], ["C", "2i", 0.4312, -0.0058, 0.2756], ["H", "2i", 0.0186, 0.4966, 0.331], ["H", "2i", 0.0174, 0.6987, 0.4218], ["H", "2i", 0.0434, 0.1236, 0.4716], ["H", "2i", 0.0732, 0.2056, 0.8063], ["H", "2i", 0.0526, 0.5429, 0.1473], ["H", "2i", 0.1231, 0.8534, 0.3159], ["H", "2i", 0.1093, 0.274, 0.0252], ["H", "2i", 0.1794, 0.7629, 0.0045], ["H", "2i", 0.1722, 0.9155, 0.069], ["H", "2i", 0.3177, 0.4907, 0.4801], ["H", "2i", 0.3424, 0.3258, 0.3491], ["H", "2i", 0.376, 0.9277, 0.498], ["H", "2i", 0.3817, 0.4112, 0.1629], ["H", "2i", 0.4153, 0.657, 0.4094], ["H", "2i", 0.4419, 0.0827, 0.051], ["H", "2i", 0.4298, 0.5385, 0.7014], ["H", "2i", 0.4813, 0.7626, 0.1576], ["H", "2i", 0.5036, 0.6383, 0.0611], ["O", "2i", 0.2173, 0.6035, 0.89], ["O", "2i", 0.2374, 0.6512, 0.6602], ["O", "2i", 0.2674, 0.1023, 0.8275], ["O", "2i", 0.3106, 0.2325, 0.5953], ["N", "2i", 0.081, 0.7173, 0.2139], ["N", "2i", 0.4196, 0.5419, 0.2719]], "relaxed_in": "r²SCAN+rVV10", "before_relaxation": {"source": "a measured one from the Crystallography Open Database", "space_group": "P-1", "cell": {"a": 7.805, "b": 9.548, "c": 10.807, "alpha": 65.99, "beta": 78.44, "gamma": 66.18}, "sites": [["C", "2i", 0.0526, 0.2124, 0.2381], ["C", "2i", 0.1057, 0.548, 0.2369], ["C", "2i", 0.1222, 0.7165, 0.348], ["C", "2i", 0.1233, 0.1175, 0.3664], ["C", "2i", 0.1491, 0.6735, 0.7816], ["C", "2i", 0.1722, 0.2017, 0.1258], ["C", "2i", 0.199, 0.782, 0.1083], ["C", "2i", 0.308, 0.0111, 0.3825], ["C", "2i", 0.3131, 0.4399, 0.2601], ["C", "2i", 0.3231, 0.5977, 0.3835], ["C", "2i", 0.3571, 0.098, 0.1418], ["C", "2i", 0.3725, 0.1154, 0.7133], ["C", "2i", 0.4041, 0.6773, 0.1434], ["C", "2i", 0.427, 0.0006, 0.2702], ["H", "2i", 0.0291, 0.5034, 0.3132], ["H", "2i", 0.0357, 0.6827, 0.4213], ["H", "2i", 0.0455, 0.1256, 0.4425], ["H", "2i", 0.053, 0.215, 0.7931], ["H", "2i", 0.0685, 0.5493, 0.1559], ["H", "2i", 0.1103, 0.8264, 0.336], ["H", "2i", 0.1273, 0.2649, 0.0391], ["H", "2i", 0.1738, 0.7783, 0.0256], ["H", "2i", 0.1744, 0.8954, 0.0939], ["H", "2i", 0.3219, 0.5064, 0.4672], ["H", "2i", 0.3248, 0.3438, 0.3422], ["H", "2i", 0.3524, 0.9464, 0.4692], ["H", "2i", 0.3678, 0.4032, 0.1847], ["H", "2i", 0.3938, 0.6538, 0.3965], ["H", "2i", 0.4362, 0.0932, 0.0657], ["H", "2i", 0.46, 0.536, 0.7102], ["H", "2i", 0.4644, 0.7435, 0.1526], ["H", "2i", 0.4701, 0.6377, 0.0711], ["O", "2i", 0.2117, 0.6047, 0.8947], ["O", "2i", 0.2445, 0.6544, 0.6738], ["O", "2i", 0.2673, 0.0967, 0.8225], ["O", "2i", 0.3195, 0.2202, 0.6026], ["N", "2i", 0.0761, 0.717, 0.2215], ["N", "2i", 0.4129, 0.5361, 0.2722]]}}, "measured": ["Measured at an unlisted temperature: a = 7.805 Å, b = 9.548 Å, c = 10.807 Å, α = 65.99°, β = 78.44° and γ = 66.18° (Yang et al., Acta Crystallographica E, 2008; COD 2219421). The relaxed volume is 7.7% smaller. In the measured cell, the relaxed fractional coordinates put every atom but H within 0.19 Å of its measured place, and every H within 0.34 Å. A measured place of H is often rough, above all where it was found with X-rays, which hardly see H and put it too near the atom that it is bonded to."], "notes_on_the_results": {"notes": ["Its volume ends 8% smaller than in the measured structure from which it began. The calculation leaves out thermal and zero-point expansion.", "The strongest bonds, judged by their lengths, form separate C₆H₁₄N₂ and C₈H₄O₄ groups, and the shortest contact between those is H–O at 1.42 Å. Between atoms other than H it is O–N at 2.55 Å.", "Started from a learned potential's guess instead, DFT ends with 2 of the 76 atoms over 0.15 Å from the places that are given, by up to 0.38 Å for H. That is 44 meV higher for all 76 atoms together.", "No moments survive from a start with parallel spins.", "The band gap is indirect, from the zone-boundary point k = (0.5, 0.5, 0) to a point near k = (−0.06, 0.26, 0.16). The least direct gap lies at a point near k = (−0.06, 0.26, 0.16). Here k is in the reciprocal axes of the conventional cell."]}, "run_times": {"relaxation_and_ground_state": ["The learned potential PET-MAD, first guess at the structure, which DFT may not use (76 atoms): 45 s on 4 vCPUs (Intel Xeon).", "r²SCAN+rVV10 single point, 2 runs (76 atoms, 18 k-points, spin-polarised): 20 to 33 s each on 16 vCPUs (Intel Xeon).", "r²SCAN+rVV10 relaxation, 7 runs (76 atoms): from 12 s (12 k-points, 6 steps) to 64 s (12 k-points, 9 steps) on 16 vCPUs (Intel Xeon), summing to 4.6 min.", "r²SCAN+rVV10 single point with band energies, 2 runs (76 atoms, 18 k-points): 25 s (bands at 45 k-points) and 42 s (bands at 93 k-points) on 16 vCPUs (Intel Xeon).", "Together these used 1.8 vCPU-hours."]}}